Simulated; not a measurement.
{"formula": "Sm3MnGaS7", "space_group": "P6_3", "property": "lattice thermal conductivity", "of": {"temperature_K": 600}, "method": {"name": "the phonons' Boltzmann equation with three-phonon, four-phonon and isotope scattering but none by spins, and wave-like tunnelling between branches, on forces from r²SCAN", "program": "Our DFT code, phono3py 4.13 and FourPhonon 1.3, with our own scripts for the force constants", "known_error": "In our test of r²SCAN near 300 K on 7 crystals with such strongly damped phonons, it was typically a factor of 1.4 from the measured value, and mostly too low. None of those was a metal or a magnet, or held hydrogen."}, "notes": ["The crystal is taken as perfectly ordered, and any mixing of its elements on one kind of site, as in a solid solution, would usually lower the conductivity, and greatly if their masses differ widely.", "The conductivity is a mean over directions, for the perfect lattice as it is at 0 K, whether or not that survives to this temperature.", "The force constants were fitted to the forces in 58 randomly displaced supercells, with Born charges found by perturbation theory in our DFT code with PBEsol+U, on the crystal as relaxed in that, with a U of 3.9 eV on Mn.", "The forces are those of the antiferromagnetic state that was calculated, at 0 K. Heat that the spins carry is left out, and so is their scattering of phonons. That scattering would lower the lattice's part, above all where the spins are disordered. In our test at 300 K, MnF₂, MnO and MnTe, and NiO and Fe₂O₃ with a U, came out at 0.7 to 1.4 times their measured conductivities, but Cr₂O₃ at 3.4 times.", "The strongest bonds set the cubic forces' share, which says little of a loosely held atom.", "The carriers' medians are weighted by the heat that each mode carries, and that of the free path needn't be the product of the other two. These medians follow whichever modes still carry the heat, so more scattering can raise them.", "Branches are counted from the lowest at each wavevector.", "The phonons' mesh has 225 wavevectors, and a listed mode's share of the heat is that of all its equivalent wavevectors together. The modes nearest Γ also stand for the longer waves that the mesh misses, so their shares, and those of the lowest frequencies, depend on the mesh.", "Tunnelling between branches is in the conductivity, and is left out of the shares of the heat and of the medians.", "The 4f levels of Sm, which scatter phonons and hold heat in a real crystal, are left out.", "An element's sites are numbered in the order in which the structure lists them.", "The heat capacity and the diffusivity too are the vibrations' alone.", "Wavevectors q are in the reciprocal axes of the conventional cell.", "Our tests of these vibrations against measurement had no crystal with a partly filled 4f shell in the core.", "The remaining notes are on the crystal's structure and ground state.", "Sm is calculated as trivalent, with its 4f electrons held in the core, so their moment and levels are left out. Its PAW file is pslibrary's, regenerated with an added f projector that was set by agreement with VASP.", "Sm's empty 4f level may really lie below the conduction band, and narrow the gap.", "r²SCAN can choose the wrong magnetic order, or give one to a crystal that really has none."], "caution": "Some of these results are doubtful; see the notes after them.", "structure": {"cell": {"a": 9.863, "c": 6.159}, "sites": [["Sm", "6c", 0.1511, 0.3781, 0], ["Mn", "2a", 0, 0, 0.31], ["Ga", "2b", "1/3", "2/3", 0.4223], ["S", "2b", "1/3", "2/3", 0.7868], ["S", "6c", 0.1, 0.2398, 0.5751], ["S", "6c", 0.0928, 0.5728, 0.2692]], "relaxed_in": "r²SCAN", "starting_structure": "a calculated one from the Materials Project"}, "values": {"conductivity_W_per_m_K": 1.0, "conductivity_by_axis_W_per_m_K": {"a": 0.87, "b": 0.87, "c": 1.3}, "isotopically_pure_conductivity_W_per_m_K": 1.0, "conductivity_in_100_nm_grains_W_per_m_K": 0.84, "conductivity_by_axis_within_one_100_nm_grain_W_per_m_K": {"a": 0.73, "b": 0.73, "c": 1.1}, "frequency_below_which_heat_is_carried_in_100_nm_grains_cm-1": {"50%": 38, "90%": 94}, "percent_of_heat_by_the_lowest_three_branches_in_100_nm_grains": 77, "lattice_thermal_diffusivity_mm2_per_s": 0.54, "isochoric_heat_capacity_MJ_per_m3_K": 1.87, "heat_carriers": {"median_free_path_nm": 22, "median_speed_km_per_s": 2.4, "median_lifetime_ps": 7.1, "percent_of_heat_capacity_that_carries_half_the_heat": 0.39}, "frequency_below_which_heat_is_carried_cm-1": {"50%": 35, "90%": 74}, "percent_of_heat_by_frequency_cm-1": {"0 to 40": 60, "40 to 60": 23, "60 to 80": 7, "80 to 100": 2, "100 to 120": 2, "120 to 140": 1, "over 140": 5}, "percent_of_heat_by_branch": {"1": 31, "2": 26, "3": 24, "4": 3, "5": 2, "6": 1, "7 to 72": 13}, "modes_that_carry_the_most_heat": [{"branch": 3, "at": "q = (1/5, 0, 1/9)", "equivalent_wavevectors": 12, "frequency_cm-1": 45, "speed_km_per_s": 3.7, "lifetime_ps": 6.3, "percent_of_heat": 7.8}, {"branch": 3, "at": "q = (1/5, 0, 0)", "equivalent_wavevectors": 6, "frequency_cm-1": 35, "speed_km_per_s": 3.8, "lifetime_ps": 9.2, "percent_of_heat": 7.3}, {"branch": 1, "at": "q = (1/5, 0, 1/9)", "equivalent_wavevectors": 12, "frequency_cm-1": 22, "speed_km_per_s": 2.2, "lifetime_ps": 16, "percent_of_heat": 6.7}, {"branch": 1, "at": "q = (1/5, 0, 0)", "equivalent_wavevectors": 6, "frequency_cm-1": 21, "speed_km_per_s": 2.5, "lifetime_ps": 18, "percent_of_heat": 6.4}, {"branch": 3, "at": "q = (0, 0, 1/9)", "equivalent_wavevectors": 2, "frequency_cm-1": 26, "speed_km_per_s": 4.2, "lifetime_ps": 24, "percent_of_heat": 6.3}, {"branch": 2, "at": "q = (1/5, 0, 1/9)", "equivalent_wavevectors": 12, "frequency_cm-1": 27, "speed_km_per_s": 2.5, "lifetime_ps": 11, "percent_of_heat": 6.1}, {"branch": 2, "at": "q = (1/5, 0, 0)", "equivalent_wavevectors": 6, "frequency_cm-1": 22, "speed_km_per_s": 2.7, "lifetime_ps": 14, "percent_of_heat": 5.8}, {"branch": 1, "at": "q = (1/5, 0, 2/9)", "equivalent_wavevectors": 12, "frequency_cm-1": 34, "speed_km_per_s": 2.4, "lifetime_ps": 9.1, "percent_of_heat": 3.6}], "heat_capacity_weighted_anharmonic_linewidth_percent_of_frequency": 5.3, "cubic_forces_at_classical_thermal_displacements_percent_of_harmonic": 25, "four_phonon_percent_of_heat_carrying_phonons_scattering": 9, "tunnelling_percent_of_conductivity": 27}, "ground_state": {"method": "r²SCAN", "program": "our DFT code", "energy_above_hull_meV_per_atom": 0, "magnetic_order_without_4f_moments": "antiferromagnetic"}, "notes_on_the_results": {"notes": ["The conductivity would be 7% higher without four-phonon scattering, and unchanged in the relaxation-time approximation.", "Our own correction for the longest sound waves, which phono3py's mesh samples poorly, gives 15% of the conductivity.", "The grains' walls are taken to scatter every phonon. The conductivity in grains includes 0.27 W/(m K) of tunnelling, which was calculated again with the walls' scattering added to the modes' widths. The values by axis within one grain include tunnelling.", "Tunnelling isn't calculated again for the mean values without four-phonon scattering and with one isotope of each element, but is held at 0.27 W/(m K).", "By the fitted force constants, the lowest optical mode at Γ is 49 cm⁻¹, moving the atoms mostly perpendicular to c, with 86% of its kinetic energy on Sm and 13% on S; and the lowest mode of the waves that double the cell, at M, is 42 cm⁻¹, moving the atoms mostly perpendicular to c, with 73% of its kinetic energy on Sm and 19% on S (11% on S3). A mode can be low because its atoms are heavy, so these shares needn't show which atom is held most loosely.", "At 600 K its phonons are strongly damped. Heat then also shifts their frequencies, which is left out, and can change the value by a third or more.", "A separate calculation of its harmonic spectrum, by frozen waves, found no imaginary mode at its own wavevectors.", "The remaining notes are on the crystal's structure and ground state.", "Without a U, the gap in r²SCAN of a compound with moments on an open d shell can be several times too narrow."]}, "run_times": {"this_property": ["Drawing of randomly displaced supercells: 2 s on 4 vCPUs (AMD EPYC).", "Our DFT code, r²SCAN single point, 62 runs (spin-polarised): from 17 s (72 atoms, 3 k-points) to 2.4 min (120 atoms, 12 k-points) on 16 vCPUs, summing to 42 min.", "Our DFT code, PBEsol+U single point (24 atoms, 36 k-points, spin-polarised): 62 s on 4 vCPUs (AMD EPYC).", "Our DFT code, PBEsol+U single point (24 atoms, 96 k-points, spin-polarised): 34 s on 16 vCPUs (AMD EPYC).", "Our DFT code, PBEsol+U relaxation (24 atoms, 36 k-points, spin-polarised, 8 steps): 2.2 min on 16 vCPUs (AMD EPYC).", "Our DFT code, PBEsol+U single point with band energies, 5 runs (24 atoms, 96 k-points, spin-polarised): from 42 s (bands at 7 k-points) to 61 s (bands at 30 k-points) on 16 vCPUs (AMD EPYC), summing to 4.4 min.", "Our DFT code, PBEsol+U DFPT permittivity and Born charges with their ground state (24 atoms, 36 k-points, 6×6×6 k-mesh for the field's response in a reduced basis, spin-polarised): 9.0 min on 32 vCPUs (AMD EPYC).", "phono3py and FourPhonon, phonon Boltzmann transport with three-phonon scattering and randomly sampled four-phonon processes, after a fit of force constants to given forces (24 atoms, 225 three-phonon q-points): 3.3 min on 16 vCPUs (AMD EPYC).", "Together these used 19 vCPU-hours."]}}